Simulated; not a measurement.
{"formula": "C2HAg2ClN2S2", "space_group": "P2_1/c", "property": "band gap under pressure", "method": {"name": "r²SCAN+rVV10, from cells of slightly less and more volume with the shape and atoms relaxed, at 0 K", "program": "dft", "known_error": "In our tests of r²SCAN on nine mostly stiff crystals without moments, the gap's dE/d ln V was on average 1.0 eV from the measured one and its dE/dP 7 meV per GPa, though a soft crystal's error per GPa can be many times that."}, "notes": ["The remaining notes are on the crystal's structure and ground state.", "r²SCAN+rVV10 puts Cu's and Ag's filled d levels too high, so such a compound's gap is typically 0.6 to 1.1 eV too narrow, and can close."], "values": {"gap_slope_with_pressure_meV_per_GPa": -57.1, "gap_slope_with_log_volume_eV": 1.36, "least_direct_gap_slope_with_log_volume_eV": 1.39, "hydrostatic_bulk_modulus_GPa": 23.8}, "structure": {"cell": {"a": 3.841, "b": 11.14, "c": 15.342, "beta": 91.96}, "sites": [["Ag", "4e", 0.0733, 0.0128, 0.4048], ["Ag", "4e", 0.386, 0.2117, 0.2266], ["C", "4e", 0.3927, 0.6451, 0.5987], ["C", "4e", 0.4501, 0.219, 0.5147], ["N", "4e", 0.3452, 0.1843, 0.4357], ["N", "4e", 0.4379, 0.2385, 0.8718], ["H", "4e", 0.2986, 0.5748, 0.6408], ["S", "4e", 0.3303, 0.645, 0.4873], ["S", "4e", 0.3868, 0.1407, 0.6091], ["Cl", "4e", 0.1047, 0.5506, 0.2686]], "relaxed_in": "r²SCAN+rVV10", "starting_structure": "a measured one from the Crystallography Open Database"}, "ground_state": {"method": "r²SCAN+rVV10", "program": "dft", "energy_above_hull_meV_per_atom": 254, "band_gap_eV": 2.37, "magnetic_order": "none"}, "notes_on_the_results": {"notes": ["With 2% less and more volume (steps of 0.02 in ln V), and the shape and atoms relaxed, the pressure changes by +0.49 and −0.46 GPa, which is a bulk modulus of 23.8 GPa. Each 1% of volume changes a by 0.65%, b by 0.27% and c by 0.06%, and the angles too.", "The r²SCAN+rVV10 gap changes by −28 meV when squeezed and by +27 meV when stretched, so dE/d ln V is 1.36 eV and dE/dP is −57.1 meV per GPa.", "The least direct gap changes by −28 meV when squeezed and by +27 meV when stretched, so its dE/d ln V is 1.39 eV and its dE/dP is −58.3 meV per GPa."]}, "run_times": {"this_property": ["r²SCAN+rVV10 relaxation in a fixed cell, 9 runs (40 atoms, 64 k-points): from 55 s (4 steps) to 2.4 min (7 steps) on 16 vCPUs (Intel Xeon), summing to 15 min.", "r²SCAN+rVV10 single point with band energies, 3 runs (40 atoms, bands at 28 k-points): from 19 s (12 k-points) to 24 s (20 k-points) on 16 vCPUs (Intel Xeon), summing to 65 s.", "Together these used 4.3 vCPU-hours."]}}